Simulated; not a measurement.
{"formula": "Li4PmHo3Te8", "space_group": "R-3m", "property": "band gap", "method": {"name": "HSE06, without phonons or spin–orbit coupling, but for the values that name the coupling", "program": "our DFT code", "known_error": "In our tests on six semiconductors with 4f electrons in the core, HSE06's gap was narrower than the measured one, mostly an edge of absorption, by 0.35 eV on average and by up to 0.6."}, "notes": ["Whether the gap is direct is left open, since the calculated cell is nearly 4 copies of a smaller one, whose bands it folds together.", "Real 4f levels can lie within the gap, and absorb light below it.", "The remaining notes are on the crystal's structure and ground state.", "Pm and Ho are calculated as trivalent, with their 4f electrons held in the core, so those moments and levels are left out. Their PAW files are pslibrary's, regenerated with an added f projector that was set by agreement with VASP.", "The ground state's values with spin–orbit coupling are our DFT code's without it, plus the changes that VASP finds in r²SCAN, since our DFT code can't add it with our PAW files that hold 4f electrons in the core."], "caution": "The crystal's structure or ground state is in some doubt; see the notes after the results.", "values": {"band_gap_eV": 1.5, "gap_type": null, "least_direct_gap_eV": null, "band_gap_with_spin_orbit_eV": 1.21}, "structure": {"cell": {"a": 8.657, "c": 21.054}, "sites": [["Li", "3a", 0, 0, 0], ["Li", "9e", 0.5, 0, 0], ["Pm", "3b", 0, 0, 0.5], ["Ho", "9d", 0.5, 0, 0.5], ["Te", "6c", 0, 0, 0.2508], ["Te", "18h", 0.1634, 0.8366, 0.0813]], "relaxed_in": "r²SCAN+rVV10", "starting_structure": "a calculated one from the Alexandria database"}, "ground_state": {"method": "r²SCAN+rVV10", "program": "our DFT code", "energy_above_hull_meV_per_atom": 0, "band_gap_eV": 1.18, "band_gap_with_spin_orbit_eV": 0.9, "magnetic_order_without_4f_moments": "none"}, "notes_on_the_results": {"notes": ["The gap with spin–orbit coupling is HSE06's, less the 0.29 eV that the coupling takes from the gap in VASP's r²SCAN on this structure. That is only an estimate, and may be too wide, since VASP's band edges weren't searched for. The coupling can't be added in our DFT code, since our PAW files with 4f electrons in the core are only scalar-relativistic.", "The remaining notes are on the crystal's structure and ground state.", "The ground state's band edges weren't searched for again with spin–orbit coupling, so its gap with that may be too wide."]}, "run_times": {"this_property": ["Our DFT code, HSE06 single point with band energies (16 atoms, 50 k-points, bands at 1 k-point): 2.2 min on 16 vCPUs (Intel Xeon)."]}}